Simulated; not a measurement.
{"formula": "Pb2HgCrO6", "space_group": "P-1", "property": "dielectric response", "method": {"name": "r²SCAN perturbation theory for the field, and r²SCAN+rVV10 finite displacements for the vibrations, at 0 K", "program": "dft", "known_error": "In our tests of r²SCAN on salts of Pb or Bi, without spin–orbit coupling, the static permittivity was typically 17% from the measured one and up to 68% (12 crystals), and no electronic permittivity under 10 was compared with a measurement."}, "notes": ["The indices and the reflectance, at normal incidence, hold well below the gap and above the vibrations, and the polarisability is by Clausius and Mossotti's relation. A single permittivity is a mean over directions, and the single index and the reflectance follow from the mean electronic permittivity. The principal indices are listed lowest first, and the birefringence is their spread.", "Tensors have x along a and y in the plane of a and b, and a Born tensor is that of the atom at its site's listed position, with a row for each direction of the field. An element's sites are numbered in the structure's order.", "The listed frequencies are harmonic, at Γ and transverse, with each degenerate set given once. Stability away from Γ wasn't calculated.", "The remaining notes are on the crystal's structure and ground state.", "The gap in r²SCAN+rVV10 is typically 20 to 30% too narrow, by our tests."], "values": {"static_permittivity": 14.6, "electronic_permittivity": 5.01, "ionic_permittivity": 9.6, "refractive_index": 2.24, "principal_refractive_indices": [2.155, 2.168, 2.387], "birefringence": 0.232, "reflectance_below_the_gap": 0.146, "electronic_polarisability_Å3_per_formula_unit": 22.3, "static_permittivity_tensor": [[15.0, -0.2, 1.3], [-0.2, 13.8, -0.4], [1.3, -0.4, 15.0]], "electronic_permittivity_tensor": [[5.57, -0.28, 0.2], [-0.28, 4.73, -0.05], [0.2, -0.05, 4.75]], "born_charges_e": [{"site": "Pb1", "mean": 3.22, "tensor": [[3.4, 0.2, 0.16], [0.14, 2.87, -0.28], [0.09, -0.03, 3.38]]}, {"site": "Pb2", "mean": 3.25, "tensor": [[3.04, -0.19, 0.12], [-0.32, 3.53, 0.18], [0.18, 0.31, 3.2]]}, {"site": "Hg", "mean": 1.9, "tensor": [[3.13, -0.54, -0.1], [-0.44, 1.41, -0.16], [-0.05, -0.02, 1.16]]}, {"site": "Cr", "mean": 3.11, "tensor": [[3.42, -0.3, -0.12], [-0.11, 2.97, 0.3], [-0.25, -0.5, 2.93]]}, {"site": "O1", "mean": -2.37, "tensor": [[-2.8, -0.32, -0.09], [-0.11, -2.33, 0.02], [0.07, -0.14, -1.99]]}, {"site": "O2", "mean": -2.06, "tensor": [[-2.83, 1.84, 0.19], [1.53, -2.61, -0.26], [-0.01, 0.05, -0.73]]}, {"site": "O3", "mean": -1.56, "tensor": [[-0.69, -0.17, -0.38], [-0.18, -2.47, -1.16], [-0.22, -0.79, -1.51]]}, {"site": "O4", "mean": -1.62, "tensor": [[-0.88, 0.29, -0.84], [0.25, -1.09, 0.79], [-0.59, 0.64, -2.89]]}, {"site": "O5", "mean": -2.19, "tensor": [[-3.09, 0.12, -0.11], [0.18, -1.05, 0.07], [-0.23, 0.06, -2.44]]}, {"site": "O6", "mean": -1.67, "tensor": [[-2.69, -0.93, 1.18], [-0.94, -1.22, 0.51], [1.0, 0.42, -1.11]]}], "infrared_active_frequencies_cm-1": [54, 57, 67, 77, 91, 95, 112, 116, 121, 128, 141, 162, 184, 283, 333, 339, 363, 379, 382, 402, 422, 565, 624, 854, 893, 899, 910], "permittivity_that_each_adds": [0.7, 0.15, 0.3, 0.77, 1.28, 1.01, 0.75, 0.11, 1.3, 0.49, 0.49, 0.4, 0.14, 0.15, 0.27, 0.01, 0.07, 0.02, 0.09, 0.06, 0.26, 0.18, 0.16, 0.17, 0.1, 0.07, 0.1], "other_optical_frequencies_cm-1": [28, 41, 46, 58, 66, 72, 79, 86, 102, 108, 118, 123, 127, 135, 158, 199, 301, 337, 345, 358, 379, 387, 398, 429, 582, 622, 856, 891, 902, 908], "highest_polar_longitudinal_frequency_cm-1": 943}, "structure": {"cell": {"a": 6.474, "b": 7.152, "c": 7.609, "alpha": 91.83, "beta": 92.36, "gamma": 111.58}, "sites": [["Pb", "2i", 0.1787, 0.2487, 0.3932], ["Pb", "2i", 0.221, 0.2453, 0.8657], ["Hg", "2i", 0.3134, 0.7999, 0.3669], ["Cr", "2i", 0.2995, 0.7351, 0.8519], ["O", "2i", 0.0537, 0.8906, 0.3678], ["O", "2i", 0.1622, 0.8898, 0.8701], ["O", "2i", 0.1584, 0.5501, 0.7097], ["O", "2i", 0.326, 0.6379, 0.0395], ["O", "2i", 0.4181, 0.2735, 0.625], ["O", "2i", 0.45, 0.1482, 0.2163]], "relaxed_in": "r²SCAN+rVV10", "starting_structure": "a measured one from the Crystallography Open Database"}, "ground_state": {"method": "r²SCAN+rVV10", "program": "dft", "energy_above_hull_meV_per_atom": 0, "magnetic_order": "none"}, "notes_on_the_results": {"notes": ["Light that passes straight through the layers has indices of 2.155 and 2.375, which differ by 0.220.", "For a field straight across the layers the static permittivity is 15.0. Of the 9.60 that the ions add to the mean permittivity, 1.30 comes from the vibration at 121 cm⁻¹ (kinetic energy 52% O, 23% Cr and 23% Pb), 1.28 from that at 91 cm⁻¹ (45% O, 23% Cr, 17% Pb and 15% Hg) and 1.01 from that at 95 cm⁻¹ (49% O, 25% Cr and 23% Hg). The lowest vibration that adds 0.1 or more is at 54 cm⁻¹ (76% Pb and 12% Hg), and adds 0.70. The polar vibrations' mean frequency, weighted by what each adds and taken over inverse squares, is 98 cm⁻¹.", "The lowest optical vibration's kinetic energy is 56% Pb, 25% Hg and 13% O, and the highest one's 70% O and 30% Cr.", "The structure's symmetry forbids piezoelectricity."]}, "run_times": {"this_property": ["r²SCAN+rVV10 finite-difference Γ-point phonons with their ground state (20 atoms, 48 k-points): 6.2 min on 16 vCPUs (AMD EPYC).", "r²SCAN DFPT permittivity and Born charges with their ground state (20 atoms, 48 k-points, further k-points of its own for the field's response): 33 s on 16 vCPUs (AMD EPYC).", "Together these used 1.8 vCPU-hours."]}}